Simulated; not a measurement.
{"material": "amorphous SiO₂/largely crystalline HfO₂ with an oxide layer of 50% Ce and 50% Dy", "family": "dipole layers between amorphous silica and largely crystalline hafnia", "design": {"dopant": "Ce", "codopant": "Dy", "share": 50}, "added_cations_1e14_per_cm2": {"Ce": 3.63, "Dy": 3.63}, "method": "Learned potentials made this structure. NEP89 quenched the two films, and PET-MAD relaxed them, and then, with every mass set to 25 u, melted the middle of the stack at 5000 K, held it at 3200 K for 4.5 ps, cooled it to 1400 K in 9 ps and then to 100 K, and relaxed it. r²SCAN in our DFT code at 500 eV (PAW, Γ point, dipole correction) then relaxed it for up to 12 steps, towards 0.12 eV/Å. Atoms tagged 0 stayed where the potentials put them, and those tagged 2 moved as one body. The undoped stacks' and crystalline oxides' values were calculated beforehand in our DFT code, with the same PAW files. A threshold shift is the vacuum step of a blank, which is the same stack with a layer of HfO₂, less this stack's. The learned potential is poor for open 4f shells, so it melted Y in place of Dy, and only the DFT relaxation tells the two apart. There Dy is trivalent, with its 4f electrons held in the core, so their levels are left out of the gap.", "check_against_measurements": "This method missed its check: for six elements, differences between mean shifts were 0.32 V off, where 0.25 was allowed and predicting no change gives 0.44. That supports a large change's direction, and not its size. The other quantities are unchecked. No measured shift was compared for Ce. Measured with Dy alone, in other stacks: about −0.25 V from a 1 nm cap, of which an unknown share reached the interface (Van Elshocht et al., Journal of Vacuum Science and Technology B 27, 209, 2009).", "limits": "There is no silicon channel, gate metal or fixed charge, and the layer was put at the interface by hand. The potentials have no explicit long-range electrostatics. PET-MAD's energies favour large dipoles more than r²SCAN's do, so it probably exaggerates differences between layers. The slab's free faces can set its gap. The melt's height is fixed by an assumed volume for each oxide, which the added thickness mostly repeats.", "note": "This is one small glass. Its step scatters from glass to glass by 0.6 to 1.2 V, depending on the layer, so only the mean of many is a prediction. A state's shares are as our DFT code divides it among the atoms, and another division would give other shares.", "caution": "Some of these results are doubtful; see the notes after them.", "zero_of_the_shifts": "The blank only adds HfO₂ to HfO₂, which should shift nothing, yet its vacuum step lies 0.26 ± 0.05 V from that of the stack with no layer, for an unknown cause. So the zero of these shifts is unsure by about that much, and those from the blank were mostly more negative than the measured ones.", "threshold_shift_of_all_cells_V": {"mean": -0.493, "standard_error": 0.064, "cells": 121, "mean_from_the_stack_with_no_layer": -0.224}, "r2SCAN": {"vacuum_step_hafnia_less_silica_eV": -0.569, "slab_gap_eV": 1.001, "highest_filled_state_shares": {"O": 0.96, "Si": 0.0, "Hf": 0.04, "Dy": 0.0, "Ce": 0.0}, "lowest_empty_state_shares": {"O": 0.03, "Si": 0.0, "Hf": 0.0, "Dy": 0.0, "Ce": 0.97}, "threshold_shift_V": -0.382, "largest_force_left_eV_per_angstrom": 0.104, "dopants": {"Ce": {"effective_coordination_number": 4.58, "oxygen_bond_angstrom": 2.209, "share_of_its_oxygens_on_Si": 0.35, "share_of_its_oxygens_on_Hf": 0.55}, "Dy": {"effective_coordination_number": 5.6, "oxygen_bond_angstrom": 2.27, "share_of_its_oxygens_on_Si": 0.27, "share_of_its_oxygens_on_Hf": 0.68}}, "Si_O_Si_bridges": 43, "oxygens_on_one_Si": 10, "O_O_bonds": 0}, "structure_from_the_learned_potentials": {"cell_angstrom": [10.5, 10.5, 29.0], "elements": "O O O O Si O O Si O O O Si O O Si O O Si O O O O O O O O O O Si O Si O Si O O Si O Si O O O O Si O Si O O Si O O Si Si Si O O Si O O O O O Si Si O Si Si O Si Si Si O O O O O O O O O O Hf Hf Hf Hf Hf O Hf O O Hf Hf O O O O O O O O Hf O O O Hf Hf O Hf O O Hf Hf O Hf O O Hf O O O O O O Hf O O Hf Hf Hf O O Hf Hf Hf O Hf O O O O O O O O O O O O O Dy Dy Dy O O O Ce Dy O O O O Ce O Ce O Ce O", "tags": "0100001010110000100011001011011001110111011010101010100011111110001101102121212122212111221212222211221212211112222121111221121121112222111112211111111111111111111111", "positions_angstrom": [[1.927, 1.31, 7.498], [7.891, 9.43, 12.716], [3.949, 4.829, 5.727], [0.362, 1.265, 5.377], [1.901, 1.433, 5.865], [4.692, 8.739, 5.243], [7.765, 6.047, 11.966], [2.369, 4.428, 5.857], [0.049, 2.198, 12.266], [0.579, 6.617, 7.301], [10.455, 6.427, 11.563], [6.324, 5.286, 11.672], [9.398, 4.539, 7.078], [5.057, 4.369, 7.928], [8.849, 8.543, 5.922], [2.846, 0.21, 5.351], [1.119, 9.147, 11.814], [0.757, 1.27, 8.614], [10.086, 7.746, 5.201], [2.122, 8.178, 5.722], [3.816, 9.623, 14.578], [9.302, 4.12, 11.056], [7.41, 8.107, 5.29], [7.438, 3.297, 8.303], [5.383, 2.517, 9.823], [5.612, 6.641, 6.536], [4.689, 7.96, 9.493], [2.616, 6.596, 10.597], [5.364, 5.053, 6.497], [1.454, 4.282, 11.439], [5.38, 1.068, 10.541], [6.166, 9.104, 7.361], [8.04, 3.655, 6.826], [0.899, 0.233, 13.865], [0.494, 5.29, 9.39], [8.846, 7.999, 9.104], [9.86, 1.13, 7.81], [0.231, 3.254, 11.056], [4.289, 0.979, 11.674], [0.516, 2.546, 9.62], [2.357, 2.89, 5.303], [7.745, 8.879, 9.986], [9.037, 5.757, 11.0], [6.804, 4.389, 6.016], [0.496, 1.783, 13.816], [1.598, 4.3, 7.312], [3.905, 8.44, 12.057], [5.981, 8.136, 6.053], [6.919, 0.756, 11.118], [1.528, 5.65, 5.102], [7.53, 9.883, 14.274], [9.491, 1.085, 6.223], [6.06, 3.73, 9.045], [8.904, 10.156, 5.771], [3.611, 9.394, 7.549], [0.962, 7.053, 5.783], [6.28, 4.021, 12.673], [10.309, 8.439, 9.611], [8.655, 6.443, 9.552], [1.216, 0.089, 9.61], [6.446, 4.845, 10.124], [7.949, 10.003, 11.175], [4.067, 7.362, 10.898], [8.875, 8.168, 7.497], [4.966, 9.235, 8.44], [0.256, 5.11, 7.816], [5.027, 6.261, 11.69], [1.266, 5.756, 10.763], [3.306, 9.262, 5.949], [0.303, 9.65, 10.556], [5.204, 0.03, 9.319], [8.444, 2.309, 6.003], [2.571, 6.588, 23.836], [8.184, 0.397, 18.135], [2.567, 1.339, 23.839], [0.218, 1.075, 17.498], [6.069, 9.028, 23.894], [9.584, 0.296, 20.322], [4.316, 1.378, 21.884], [5.95, 6.221, 14.884], [9.57, 5.217, 22.364], [4.32, 2.631, 23.469], [0.82, 7.88, 23.466], [9.775, 9.845, 17.019], [7.818, 7.881, 23.466], [2.515, 0.142, 20.275], [0.868, 4.489, 19.071], [3.444, 8.219, 19.319], [7.818, 1.381, 21.884], [0.82, 2.63, 23.467], [0.833, 1.067, 19.515], [2.57, 9.029, 23.898], [1.171, 6.628, 18.566], [0.821, 4.102, 22.078], [0.815, 1.38, 21.882], [2.57, 3.78, 23.896], [9.568, 6.585, 23.836], [7.817, 6.63, 21.882], [1.91, 7.359, 13.965], [2.228, 8.43, 17.592], [6.068, 6.587, 23.836], [9.57, 3.776, 23.89], [9.553, 4.814, 17.817], [2.572, 10.467, 22.37], [0.163, 7.554, 19.981], [6.069, 1.338, 23.839], [6.069, 5.217, 22.365], [8.246, 8.449, 17.201], [4.707, 1.799, 19.003], [8.013, 1.562, 19.757], [4.284, 10.357, 19.258], [7.819, 9.354, 22.078], [6.069, 10.467, 22.369], [9.57, 9.025, 23.89], [6.07, 3.779, 23.893], [7.22, 9.005, 18.894], [4.317, 6.628, 21.879], [7.071, 5.869, 17.234], [2.12, 2.822, 19.574], [8.795, 7.81, 19.631], [5.78, 4.933, 20.307], [4.319, 4.102, 22.079], [4.319, 7.879, 23.466], [5.637, 9.665, 17.806], [0.551, 9.246, 18.774], [7.82, 2.631, 23.467], [7.534, 7.147, 15.756], [4.064, 3.448, 19.778], [4.319, 9.352, 22.08], [1.265, 3.776, 17.19], [2.642, 3.428, 15.783], [4.387, 6.482, 19.638], [9.571, 10.467, 22.367], [0.823, 9.353, 22.08], [2.57, 5.216, 22.366], [7.819, 4.103, 22.077], [6.14, 7.396, 19.414], [7.542, 3.173, 18.715], [6.344, 10.472, 20.194], [4.28, 4.797, 18.28], [1.829, 2.608, 14.2], [9.57, 1.335, 23.839], [0.818, 6.628, 21.882], [9.884, 5.471, 20.255], [9.468, 0.014, 10.957], [9.144, 7.002, 14.643], [3.126, 10.263, 17.564], [0.734, 8.745, 16.175], [4.88, 0.232, 16.027], [7.794, 5.564, 19.275], [5.545, 4.536, 16.336], [6.748, 0.808, 14.365], [6.542, 8.82, 14.987], [10.007, 2.705, 19.438], [7.685, 2.732, 13.669], [2.906, 10.241, 12.731], [8.968, 9.937, 15.064], [7.393, 3.441, 15.524], [3.588, 7.487, 16.526], [2.703, 5.208, 20.273], [0.158, 8.325, 13.95], [4.308, 2.43, 16.114], [9.294, 2.998, 17.094], [9.721, 2.327, 14.7], [4.04, 7.3, 14.5], [3.593, 5.006, 15.256]]}, "structure_after_r2SCAN": {"cell_angstrom": [10.5, 10.5, 29.0], "elements": "O O O O Si O O Si O O O Si O O Si O O Si O O O O O O O O O O Si O Si O Si O O Si O Si O O O O Si O Si O O Si O O Si Si Si O O Si O O O O O Si Si O Si Si O Si Si Si O O O O O O O O O O Hf Hf Hf Hf Hf O Hf O O Hf Hf O O O O O O O O Hf O O O Hf Hf O Hf O O Hf Hf O Hf O O Hf O O O O O O Hf O O Hf Hf Hf O O Hf Hf Hf O Hf O O O O O O O O O O O O O Dy Dy Dy O O O Ce Dy O O O O Ce O Ce O Ce O", "tags": "0100001010110000100011001011011001110111011010101010100011111110001101102121212122212111221212222211221212211112222121111221121121112222111112211111111111111111111111", "positions_angstrom": [[1.927, 1.31, 7.498], [7.843, 9.425, 12.57], [3.949, 4.829, 5.727], [0.362, 1.265, 5.377], [1.901, 1.433, 5.865], [4.692, 8.739, 5.243], [7.745, 6.053, 11.949], [2.369, 4.428, 5.857], [0.001, 2.212, 12.167], [0.579, 6.617, 7.301], [10.437, 6.447, 11.541], [6.306, 5.297, 11.654], [9.398, 4.539, 7.078], [5.057, 4.369, 7.928], [8.849, 8.543, 5.922], [2.846, 0.21, 5.351], [1.166, 9.11, 11.746], [0.757, 1.27, 8.614], [10.086, 7.746, 5.201], [2.122, 8.178, 5.722], [3.829, 9.639, 14.439], [9.277, 4.138, 11.025], [7.41, 8.107, 5.29], [7.438, 3.297, 8.303], [5.358, 2.523, 9.766], [5.612, 6.641, 6.536], [4.71, 7.912, 9.424], [2.612, 6.603, 10.548], [5.364, 5.053, 6.497], [1.436, 4.304, 11.415], [5.418, 1.101, 10.516], [6.166, 9.104, 7.361], [8.04, 3.655, 6.826], [0.997, 0.293, 13.724], [0.476, 5.302, 9.386], [8.849, 8.009, 9.087], [9.86, 1.13, 7.81], [0.22, 3.29, 10.992], [4.384, 1.05, 11.697], [0.52, 2.578, 9.569], [2.357, 2.89, 5.303], [7.745, 8.928, 9.899], [9.016, 5.779, 10.982], [6.804, 4.389, 6.016], [0.562, 1.822, 13.686], [1.598, 4.3, 7.312], [3.947, 8.488, 11.935], [5.981, 8.136, 6.053], [6.994, 0.841, 11.004], [1.528, 5.65, 5.102], [7.602, 9.94, 14.122], [9.491, 1.085, 6.223], [6.062, 3.741, 9.033], [8.904, 10.156, 5.771], [3.611, 9.394, 7.549], [0.962, 7.053, 5.783], [6.26, 4.002, 12.616], [10.319, 8.439, 9.579], [8.636, 6.463, 9.54], [1.247, 0.104, 9.607], [6.442, 4.861, 10.105], [7.97, 10.044, 11.074], [4.07, 7.359, 10.831], [8.875, 8.168, 7.497], [4.966, 9.235, 8.44], [0.256, 5.11, 7.816], [5.0, 6.259, 11.665], [1.257, 5.782, 10.75], [3.306, 9.262, 5.949], [0.329, 9.641, 10.52], [5.181, 0.007, 9.354], [8.444, 2.309, 6.003], [2.724, 6.76, 23.52], [8.329, 0.512, 17.845], [2.72, 1.51, 23.523], [0.336, 1.228, 17.193], [6.222, 9.2, 23.579], [9.738, 0.464, 20.009], [4.469, 1.55, 21.569], [6.065, 6.302, 14.636], [9.723, 5.389, 22.049], [4.472, 2.803, 23.153], [0.973, 8.052, 23.151], [9.922, 9.975, 16.786], [7.971, 8.053, 23.15], [2.654, 0.307, 19.97], [1.029, 4.664, 18.8], [3.589, 8.382, 19.071], [7.971, 1.553, 21.568], [0.972, 2.802, 23.152], [0.987, 1.24, 19.207], [2.723, 9.2, 23.582], [1.343, 6.806, 18.301], [0.974, 4.274, 21.763], [0.968, 1.551, 21.567], [2.723, 3.951, 23.58], [9.721, 6.757, 23.521], [7.969, 6.802, 21.566], [2.0, 7.278, 13.767], [2.394, 8.546, 17.335], [6.22, 6.759, 23.521], [9.722, 3.948, 23.574], [9.721, 5.042, 17.552], [2.725, 10.639, 22.054], [0.312, 7.728, 19.707], [6.222, 1.51, 23.523], [6.222, 5.389, 22.05], [8.389, 8.547, 16.955], [4.847, 1.944, 18.694], [8.157, 1.695, 19.459], [4.433, 10.508, 19.008], [7.972, 9.525, 21.763], [6.222, 10.639, 22.053], [9.723, 9.197, 23.574], [6.223, 3.951, 23.578], [7.368, 9.149, 18.625], [4.47, 6.8, 21.564], [7.196, 5.9, 16.973], [2.268, 2.98, 19.267], [8.948, 7.975, 19.368], [5.915, 5.091, 19.983], [4.472, 4.273, 21.764], [4.472, 8.051, 23.151], [5.768, 9.798, 17.559], [0.698, 9.407, 18.483], [7.973, 2.803, 23.152], [7.618, 7.227, 15.563], [4.216, 3.587, 19.492], [4.472, 9.523, 21.764], [1.376, 3.926, 16.908], [2.758, 3.532, 15.53], [4.528, 6.62, 19.274], [9.724, 10.638, 22.051], [0.976, 9.525, 21.764], [2.723, 5.388, 22.051], [7.972, 4.275, 21.762], [6.297, 7.518, 19.066], [7.702, 3.311, 18.411], [6.498, 10.641, 19.9], [4.415, 4.883, 17.951], [1.859, 2.722, 13.993], [9.722, 1.506, 23.524], [0.971, 6.8, 21.566], [10.043, 5.643, 19.96], [9.505, 0.018, 10.919], [9.211, 6.989, 14.464], [3.267, 10.398, 17.302], [0.874, 8.832, 15.925], [4.969, 0.319, 15.802], [7.936, 5.736, 19.018], [5.665, 4.591, 16.051], [6.88, 0.901, 14.175], [6.588, 8.931, 14.862], [10.156, 2.879, 19.13], [7.824, 2.774, 13.44], [2.952, 10.278, 12.621], [9.073, 9.972, 14.821], [7.532, 3.532, 15.251], [3.767, 7.494, 16.4], [2.861, 5.366, 19.953], [0.264, 8.295, 13.825], [4.423, 2.523, 15.812], [9.426, 3.208, 16.854], [9.779, 2.323, 14.574], [4.124, 7.326, 14.306], [3.714, 5.089, 14.968]]}, "notes_on_the_results": {"known_limit": "Where our DFT code holds a lanthanide's 4f shell in the core, it uses pslibrary's PAW files with an added f projector. That projector was set by agreement with VASP, so a repeat in VASP isn't wholly independent. "}, "run_times": ["melt and quench of 2 cells with the learned potential PET-MAD, 64 runs (166 atoms): 2,069 to 6,482 s each on 4 vCPUs (AMD EPYC, Intel Xeon).", "r²SCAN relaxation in our DFT code, 128 runs (166 atoms): 449 to 12,205 s each on 16 vCPUs (AMD EPYC, Intel Xeon).", "HSE06 single point in our DFT code, 3 runs (166 atoms): 586 to 864 s each on 16 vCPUs (AMD EPYC, Intel Xeon)."]}